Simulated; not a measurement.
{"formula": "CsRbSrI4", "space_group": "I4mm", "property": "electric field gradients and quadrupole couplings", "method": {"name": "r²SCAN+rVV10", "program": "dft", "known_error": "In our tests on 74 crystals, 83 quadrupole couplings of various elements lay typically 10% from the measured ones, and within 25% four times in five, though small ones can be far off."}, "notes": ["The gradients are for atoms at rest. Vzz is the tensor's principal value of largest size. A coupling is the size of eQVzz/h, for the isotope's tabulated quadrupole moment Q (Stone, IAEA, INDC(NDS)-0833, 2021). A site's number counts its element's sites in the structure's order.", "Spin–orbit coupling is left out, which can move the gradients at and beside I. In our tests it moved some heavy elements' by next to nothing, and Bi's in Bi₂Se₃ by over half.", "The remaining notes are on the crystal's structure and ground state.", "The gap of a halide in r²SCAN+rVV10 is typically 25 to 35% too narrow, by our tests.", "With spin–orbit coupling a gap in r²SCAN+rVV10 is usually too narrow, so it needn't be nearer the real one than the gap without."], "values": {"sites": {"Cs": {"Vzz_1e21_V_per_m2": -3.37, "asymmetry": 0.0, "isotope": "133Cs", "quadrupole_coupling_size_MHz": 0.28, "highest_NQR_line_MHz": 0.06}, "Rb": {"Vzz_1e21_V_per_m2": -1.67, "asymmetry": 0.0, "isotope": "87Rb", "quadrupole_coupling_size_MHz": 5.4, "highest_NQR_line_MHz": 2.7}, "Sr": {"Vzz_1e21_V_per_m2": -1.34, "asymmetry": 0.0, "isotope": "87Sr", "quadrupole_coupling_size_MHz": 9.88, "highest_NQR_line_MHz": 1.65}, "I1": {"Vzz_1e21_V_per_m2": 4.92, "asymmetry": 0.0, "Vzz_axis": "along c (along its bonds to Rb and Sr)", "isotope": "127I", "quadrupole_coupling_size_MHz": 81.9, "highest_NQR_line_MHz": 24.6}, "I2": {"Vzz_1e21_V_per_m2": 3.47, "asymmetry": 0.0, "Vzz_axis": "along c (towards a neighbouring Sr)", "isotope": "127I", "quadrupole_coupling_size_MHz": 57.7, "highest_NQR_line_MHz": 17.3}, "I3": {"Vzz_1e21_V_per_m2": -6.48, "asymmetry": 0.53, "Vzz_axis": "along c", "isotope": "127I", "quadrupole_coupling_size_MHz": 108, "highest_NQR_line_MHz": 30.8}}}, "structure": {"cell": {"a": 6.289, "c": 18.83}, "sites": [["Cs", "2a", 0, 0, 0], ["Rb", "2a", 0, 0, 0.2723], ["Sr", "2a", 0, 0, 0.6343], ["I", "2a", 0, 0, 0.4633], ["I", "2a", 0, 0, 0.8049], ["I", "4b", 0, 0.5, 0.1395]], "relaxed_in": "r²SCAN+rVV10", "starting_structure": "a calculated one from the Alexandria database"}, "ground_state": {"method": "r²SCAN+rVV10", "program": "dft", "energy_above_hull_meV_per_atom": 72, "magnetic_order": "none"}, "notes_on_the_results": {"notes": ["By Löwdin's projections, I1's p orbital along the axis of Vzz holds 1.83 electrons, and the two across it 1.86 each on average; I2's p orbital along the axis of Vzz holds 1.78 electrons, and the two across it 1.88 each on average; I3's p orbital along the axis of Vzz holds 1.84 electrons, and the two across it 1.79 each on average. These counts move charge from anions to cations, so they compare only between sites with like neighbours, and to about 0.03 electron. In our tests an imbalance of under 0.2 electron followed the gradient poorly."]}, "run_times": {"this_property": ["r²SCAN+rVV10 single point with electric field gradients (7 atoms, 100 k-points): 32 s on 4 vCPUs (Intel Xeon).", "r²SCAN+rVV10 single point (7 atoms, 100 k-points): 40 s on 4 vCPUs (Intel Xeon).", "Together these used 4.8 vCPU-minutes."]}}